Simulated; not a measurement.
{"property": "capture of carriers at a defect's level", "host": "α-quartz SiO₂", "formula": "SiO2", "space_group": "P3_221", "defect": "As on a site of Si next to Mg on a site of Si", "symbol": "As_Si–Mg_Si", "level": "(+1/0)", "series": ["Capture at the levels of As_Si–Mg_Si in α-quartz SiO₂", "Capture at the (+1/0) level of As_Si in α-quartz SiO₂, alone and with a neighbouring defect", "Capture at the (+1/0) level of Mg_Si in α-quartz SiO₂, alone and with a neighbouring defect"], "method": "Every value is calculated by DFT, and not measured, in our plane-wave PAW DFT code. Each is under its method's name: the screened hybrid HSE06; DD-r²SCAN, which is r²SCAN with a share of 1/ε∞ = 0.417 of unscreened exact exchange; the middle-range hybrid HISS; or plain r²SCAN, whose gap is too narrow. The cell has 144 sites, on r²SCAN's lattice, with one mean-value k-point and smooth cutoffs centred on 510 eV (HSE06 and HISS) and 540 eV (DD-r²SCAN and r²SCAN). Each charge's start came from a search of many sites, shapes and spins in r²SCAN and HSE06, on an earlier build. HSE06 relaxed those starts. To find two states that a downhill path joins, one charge's structure is then given the other charge and relaxed. Each method relaxed both states at those spins, and followed each along the line through the minima, with closed shells kept unpolarised. Lower electronic states were searched for at both minima's structures, and not at the other points. The points take a looser SCF tolerance than the default, which moved a test's energy by under 0.2 meV. Where the carrier leaves its orbital on the defect, the difference of the two curves is extended as a straight line. Levels have Kumagai and Oba's correction (Phys. Rev. B 89, 195205), and count from that method's own band edges. The ions beyond the cell are added, as a second vibration that a point charge displaces, to the relaxation energies, Huang–Rhys factors, light, barriers and cross-sections. Cross-sections follow Alkauskas, Yan and Van de Walle (Phys. Rev. B 90, 075202), on each method's anharmonic curves. All take HSE06's electron–phonon coupling with the bands within 26 meV of the edge, uncorrected for the cell's charge, and a point charge's Sommerfeld factor at HSE06's harmonic mean mass. That analysis is by our own code. There is no spin–orbit coupling, dispersion term, vibrational entropy or narrowing of the gap by vibrations.", "lab_check": {"result": "This kind missed most of the marks that were set before it was compared with measurements. Only its levels passed. The figures are HSE06's, mostly for Si, Ge and GaN, and no gate oxide or silicon nitride was checked.", "levels": "Passed in HSE06 and DD-r²SCAN, and missed in the other two. 55 of 57 were found, and missed by 0.13 eV on average (10% of the gap), and by up to 0.67. DD-r²SCAN's missed by 0.13, HISS's by 0.18 and r²SCAN's by 0.28. Differences within a host missed by 0.14 eV, which is 90% of their mean size, though those over 0.2 eV had the right sign in 93% of pairs. The only three in oxides (Ga₂O₃ and ZnO) were all about 0.4 eV too shallow (34 to 71% of their depth). HSE06's gaps of GaN and AlN are 8% too narrow, and the other hybrids' 5 to 16% too wide. Oxides' gaps may be further off.", "relaxation_energies": "Missed. 20 were too large by 0.17 eV on average (53% of the measured mean), as an offset and not a factor, and the other hybrids' were larger still. In GaN about 0.07 eV of that comes from how the measured ones are defined. Changes within a host were good to 28%, and those over 0.1 eV had the right sign in 96% of pairs. Ten phonon energies were 37% too low, largely as they leave out the ions beyond the cell.", "light": "Missed. All 16 energies were too low, by 0.45 eV on average (17%; DD-r²SCAN's missed by 12% and HISS's by 11%) and by up to 1.3 in ZnO, though changes over 0.2 eV within a host all had the right sign. Ten widths in GaN were within 11% on average, but their order was unreliable.", "cross_sections": "Missed badly. 30 of 44 got a value. The 16 that release under three times their relaxation energy were off by a median factor of 10, and by up to 10⁵. The other 14 were off by a median factor of about 6,000, and by up to 10¹⁰ or more, nearly all too low, as were all 7 at attractive centres.", "barriers": "Missed. The cross-sections' own had a value for only 11, which missed by 0.02 eV on average, or as much as their size. Of the 16 classical barriers on the curves, 8 were under 0.1 eV, and the rest were 0.12 to 2.3 eV. So a high barrier or a small cross-section here doesn't show that the real capture is slow."}, "known_error": "A random sample, of 69 levels of 25 defects, was repeated in HSE06 in a cell about twice as large, at one k-point. In gaps over 2 eV the levels moved by 0.3% of the gap on average, the relaxation energies by 1.5% of their mean and the barriers by 5% of theirs. In narrower gaps those were 1.3%, 7% and 27%, the last mostly in a few cases. Cross-sections typically moved under twofold, but at worst by over 10⁵ (in Ge). By the later, fuller set of those repeats, about one in nine distances between the minima, and one in seven Huang–Rhys factors, moved by 10% or more. Searching 26 crossings in all coordinates changed their barriers by about 20% of their mean, and lowered 5 by over 0.1 eV. In a small cell, VASP's HSE06 repeated 172 sums of the two relaxation energies to 0.3% of their mean in the wider gaps, and to 0.5% in the narrower. In one more it ended in another electronic state, and was 55% higher. A barrier that rests on an extended curve is rough. Searching 61 defects again, with three times the random moves, found a lower state at 7 of their 183 stable charges (4%).", "definitions": "Q is the mass-weighted distance along the straight line from the higher charge's minimum (x = 0) to the lower's (x = 1). A charge's relaxation energy is its energy at the other's structure above its own minimum. Its phonon energy is from the cell's curvature along Q about that minimum, and its Huang–Rhys factor counts the phonons in its relaxation. A barrier on the curves is the least classical energy at which the two states meet, with the carrier at its band's edge. Tunnelling or a crossing off the line can make a real activation energy far lower, and a repulsive centre's field adds to it. Marcus's is (released − λ)²/4λ, for the mean relaxation energy λ, where the two are within twofold. A capture is inverted if it releases more than the final charge's relaxation energy. Light's energies are vertical ones, between the level and that band's edge. They're given where they lie in the gap and both charges keep the carrier on the defect, and don't show that it glows. A width is at half height, for a Gaussian. It takes one vibration along the line for all those in the cell, and so is narrower than they would give wherever soft and stiff ones both take part. A cross-section is for direct capture by many phonons alone, into one final structure, and is the coefficient over √(3kT/m), with the density-of-states mass. It leaves out capture through excited or hydrogen-like states, other vibrations, Auger capture and light, so a real one can be far larger. The carrier is taken to be in its band, though many oxides trap holes by themselves. A host's atom between the sites, with an empty site beside it, has sometimes just swung aside by about 1 Å, with its bonds whole. A small v is a vacancy.", "notes_with_values_in_HSE06_unless_they_name_another_method": ["Some of these results are doubtful; see the notes after them."], "band_gap_eV": {"HSE06": 7.82, "DD-r²SCAN": 10.58, "HISS": 8.97, "r²SCAN": 6.61}, "level_above_valence_band_eV": {"HSE06": 1.39, "DD-r²SCAN": 2.65, "HISS": 1.98, "r²SCAN": 0.17}, "distance_between_the_minima_u½Å": {"HSE06": 9.45, "DD-r²SCAN": 12.03, "HISS": 12.04, "r²SCAN": 11.85}, "longest_move_of_an_atom_Å": {"HSE06": 1.15, "DD-r²SCAN": 1.12, "HISS": 1.15, "r²SCAN": 1.35}, "part_of_each_relaxation_energy_from_ions_beyond_the_cell_eV": 0.33, "states": [{"charge": 1, "net_spin_μB": 0, "structure_in_HSE06": "One Mg lies between the sites, with 4 O at 1.81 to 2.24 Å. One As lies on a 4-fold site of Si, with 4 O at 1.62 to 1.71 Å. Those two atoms are 3.16 Å apart. Of the host's other atoms, these have drawn together: O–O from 2.65 to 1.45 Å.", "relaxation_energy_eV": {"HSE06": 2.28, "DD-r²SCAN": 3.84, "HISS": 3.56, "r²SCAN": 0.86}, "phonon_energy_meV": {"HSE06": 45, "DD-r²SCAN": 56, "HISS": 58, "r²SCAN": 48}, "Huang_Rhys_factor": {"HSE06": 46.0, "DD-r²SCAN": 65.0, "HISS": 59.0, "r²SCAN": 14.0}}, {"charge": 0, "net_spin_μB": 1, "structure_in_HSE06": "One Mg lies 0.36 Å from a 4-fold site of Si, with 4 O at 1.81 to 1.92 Å. One As lies on a 4-fold site of Si, with 4 O at 1.61 to 1.69 Å. Those two atoms are 3.14 Å apart.", "relaxation_energy_eV": {"HSE06": 5.44, "DD-r²SCAN": 6.25, "HISS": 6.08, "r²SCAN": 5.2}, "phonon_energy_meV": {"HSE06": 26, "DD-r²SCAN": 23, "HISS": 23, "r²SCAN": 25}, "Huang_Rhys_factor": {"HSE06": 200.0, "DD-r²SCAN": 260.0, "HISS": 250.0, "r²SCAN": 200.0}}], "electron_capture": {"reaction": "As_Si–Mg_Si(+1) + e⁻ → As_Si–Mg_Si(0)", "centre": "attractive", "energy_released_eV": {"HSE06": 6.43, "DD-r²SCAN": 7.93, "HISS": 6.99, "r²SCAN": 6.44}, "barrier_rests_on_an_extended_curve_in": "HSE06, DD-r²SCAN, HISS and r²SCAN", "barrier_on_the_curves_eV": {"DD-r²SCAN": "0.2 to 0.3, by where the extension begins", "HISS": 0.06}, "Marcus's_barrier_eV": {"DD-r²SCAN": 0.41, "HISS": 0.24}, "emitted_light_eV": {"HSE06": 0.99, "DD-r²SCAN": 1.69, "HISS": 0.91, "r²SCAN": 1.24}, "its_width_at_0_K_eV": {"DD-r²SCAN": 1.05, "r²SCAN": 0.84}, "doubts_on_the_cross_section": "In HSE06 the curves cross close to the minimum at which the coupling was taken, where a coupling that is linear in the move vanishes, so the cross-section may be off tenfold or more, mostly by being too small. An attractive centre often captures much faster through its hydrogen-like states.", "direct_multiphonon_cross_section_at_300_K_cm²": {"HSE06": 6.9e-15}, "in_HSE06": {"coupling_eV_per_u½Å": 0.12, "coupling_taken_at": "As_Si–Mg_Si(+1)", "Sommerfeld_factor_at_300_K": 25.0, "coefficient_at_300_K_cm³_per_s": 1.2e-07, "cross_section_cm²": {"150 K": 7.7e-15, "450 K": 7.8e-15}, "its_activation_energy_near_300_K_eV": 0.0}}, "hole_capture": {"reaction": "As_Si–Mg_Si(0) + h⁺ → As_Si–Mg_Si(+1)", "centre": "neutral", "energy_released_eV": {"HSE06": 1.39, "DD-r²SCAN": 2.65, "HISS": 1.98, "r²SCAN": 0.17}, "Marcus's_barrier_eV": {"DD-r²SCAN": 0.28, "HISS": 0.42}, "absorbed_light_that_frees_the_carrier_eV": {"HSE06": 6.83, "DD-r²SCAN": 8.9, "HISS": 8.06, "r²SCAN": 5.36}, "direct_multiphonon_cross_section_at_300_K_cm²": {"HSE06": 1e-23}, "in_HSE06": {"coupling_eV_per_u½Å": 0.014, "coupling_taken_at": "As_Si–Mg_Si(+1)", "Sommerfeld_factor_at_300_K": 1.0, "coefficient_at_300_K_cm³_per_s": 5.8e-17, "cross_section_cm²": {"150 K": "under 1e-24", "450 K": 1.3e-20}, "its_activation_energy_near_300_K_eV": 0.56}}, "agreement_between_methods": {"the_level_lies": {"in the gap's lower half": "HSE06, DD-r²SCAN, HISS and r²SCAN"}, "the_lower_barrier_on_the_curves_is": {"the electron's": "HSE06, HISS and r²SCAN"}, "the_electron's_capture_is": {"inverted": "HSE06, DD-r²SCAN, HISS and r²SCAN"}, "the_hole's_capture_is": {"not inverted": "HSE06, DD-r²SCAN, HISS and r²SCAN"}, "range_of_λ_among_the_hybrids_as_percent_of_its_mean": 26}, "atoms_in_HSE06": {"orbital_that_takes_the_carrier": "By Löwdin's projections at x = 0.5 and one k-point, which can make like atoms differ, it has 48% on O1 (mostly p) and 35% on O2 (mostly p), and 2% on the half of the atoms that is furthest from the defect.", "bonds_and_near_distances_that_change_most_Å_from_+1_to_0": ["O9–Mg1 2.532 → 3.718", "O1–O2 1.454 → 2.564", "O8–Mg1 2.238 → 3.319", "O1–Mg1 2.657 → 1.906", "O2–Mg1 2.062 → 1.864", "Si2–O2 1.721 → 1.604"], "columns": "atom | place at x = 0, in Å from the defect's middle | move to x = 1, in Å | moments at x = 0 and 1, in μB | Bader charges likewise", "nearest_atoms": ["Mg1 | 0.93 0.88 -0.09 | -0.17 -0.87 -0.74 | 0.00 0.01 | 1.77 1.76", "As1 | -1.68 -0.53 1.01 | -0.05 -0.06 -0.02 | 0.00 0.00 | 3.02 3.02", "O1 | 1.37 -1.39 -1.40 | -0.30 -0.05 -0.63 | 0.00 0.54 | -0.76 -1.19", "O2 | 2.31 -0.51 -0.72 | 0.27 0.38 0.30 | 0.00 0.35 | -0.93 -1.36", "O3 | -0.08 -0.58 0.72 | -0.11 -0.30 -0.15 | 0.00 0.00 | -1.27 -1.27", "O4 | -2.26 -2.02 1.54 | -0.18 0.00 -0.02 | 0.00 0.00 | -1.43 -1.44", "O5 | -2.62 -0.08 -0.31 | -0.06 0.05 0.02 | 0.00 0.00 | -1.42 -1.43", "O6 | -1.94 0.65 2.21 | 0.10 -0.08 0.00 | 0.00 0.00 | -1.43 -1.43", "O7 | 0.04 1.33 -1.60 | -0.09 0.16 0.11 | 0.00 0.00 | -1.66 -1.66", "O8 | 0.06 2.25 1.45 | 0.03 0.03 0.05 | 0.00 0.00 | -1.69 -1.68", "O9 | 1.99 3.18 0.08 | 0.13 0.14 0.12 | 0.00 0.00 | -1.69 -1.67", "Si1 | 2.01 -2.50 -2.51 | -0.11 -0.12 -0.22 | 0.00 0.03 | 3.33 3.34", "Si2 | 3.25 -0.87 0.67 | 0.12 0.19 0.18 | 0.00 0.02 | 3.32 3.33"]}, "curves_in_HSE06": {"columns": "x | Q in u½Å | the cell's energy in eV above its own minimum, of As_Si–Mg_Si(+1) | of As_Si–Mg_Si(0). Brackets mark a point that the curve leaves out, as one charge's electrons are changing their state there or before it, and a dash one that wasn't obtained.", "points": ["-0.29 | -2.70 | 2.649 | –", "-0.22 | -2.11 | 1.443 | –", "-0.16 | -1.49 | 0.635 | –", "-0.10 | -0.92 | 0.217 | (5.856)", "0.00 | 0.00 | 0.000 | 5.111", "0.10 | 0.94 | 0.163 | 3.757", "0.20 | 1.89 | 0.545 | 2.736", "0.30 | 2.83 | 1.018 | 2.027", "0.40 | 3.78 | 1.480 | 1.530", "0.50 | 4.72 | 1.843 | 1.149", "0.60 | 5.67 | 2.045 | 0.821", "0.70 | 6.61 | 2.098 | 0.522", "0.80 | 7.56 | 2.052 | 0.260", "0.90 | 8.50 | 1.977 | 0.072", "1.00 | 9.45 | 1.949 | 0.000", "1.14 | 10.80 | (2.109) | 0.171", "1.27 | 11.96 | (2.518) | 0.613", "1.40 | 13.19 | (3.300) | 1.398", "1.54 | 14.51 | (4.609) | 2.642"]}, "host_crystal": {"primitive_cell_Å": ["4.9192 0.0000 0.0000", "-2.4596 4.2602 0.0000", "0.0000 0.0000 5.4160"], "supercell_matrix": [[-2, 1, 0], [-2, -3, 0], [2, 1, 2]], "nearest_image_Å": 13, "means_over_directions_in_r²SCAN": {"optical_permittivity": 2.4, "static_permittivity": 4.5, "mean_longitudinal_optical_phonon_meV": 124}, "masses_of_one_band_and_valley_in_HSE06": {"electron": {"density_of_states": 0.49, "harmonic_mean": 0.49}, "hole": {"density_of_states": 4.2, "harmonic_mean": 3.0}}}, "notes_on_the_results": {"notes_with_values_in_HSE06_unless_they_name_another_method": ["In As_Si–Mg_Si(+1), Mg has left its site.", "In r²SCAN the search's lowest As_Si–Mg_Si(+1) had a net spin of 2 μB, but that method's values here are at HSE06's spin.", "At the other charge's structure As_Si–Mg_Si(+1) has a lower electronic state than the one whose values are given: by 0.95 eV in HSE06 (net spin 2 μB), 2.56 eV in DD-r²SCAN (net spin 2 μB), 1.91 eV in HISS (net spin 2 μB) and 0.43 eV in r²SCAN (net spin 2 μB).", "In HSE06, HISS and r²SCAN a curve has a hump between the minima, so the straight line is a poor path, and its barriers, phonon energies and cross-sections may be far off.", "In DD-r²SCAN, HISS and r²SCAN an atom ended over 0.25 Å from its start, so the values are for another structure than HSE06's.", "In DD-r²SCAN an atom moves by over 0.6 Å, so one straight vibration describes the change only roughly.", "In r²SCAN the relaxation energy of As_Si–Mg_Si(+1) is from a calculated point that the curves leave out, where the carrier has partly spread. The extended curve passes above it, at 1.83 eV, since the spreading lowers that point and the extension can overshoot.", "A level that involves a strongly relaxed state can depend on the cell. "]}, "run_times": ["HSE06 relaxation and search for lower electronic states in our DFT code, 3 runs (144 atoms): 24 to 42 s each on one H100.", "HSE06 in our DFT code: both charges' relaxations, the points of both curves, and the searches for lower electronic states (144 atoms): 264 s on one H100.", "HSE06 relaxation of the perfect supercell, and band edges in the primitive cell, in our DFT code (144 atoms): 15 s on one H200.", "HSE06 electron–phonon couplings with the band edges in our DFT code (144 atoms): 49 s on one H100.", "DD-r²SCAN in our DFT code: both charges' relaxations, the points of both curves, and the searches for lower electronic states (144 atoms): 365 s on one H100.", "DD-r²SCAN relaxation of the perfect supercell, and band edges in the primitive cell, in our DFT code (144 atoms): 14 s on one H200.", "HISS in our DFT code: both charges' relaxations, the points of both curves, and the searches for lower electronic states (144 atoms): 313 s on one H100.", "HISS relaxation of the perfect supercell, and band edges in the primitive cell, in our DFT code (144 atoms): 24 s on one H200.", "r²SCAN in our DFT code: both charges' relaxations, the points of both curves, and the searches for lower electronic states (144 atoms): 1,040 s on 32 vCPUs (AMD EPYC 9755).", "r²SCAN relaxation of the perfect supercell, and band edges in the primitive cell, in our DFT code (144 atoms): 10 s on 32 vCPUs (AMD EPYC)."]}